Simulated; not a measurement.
{"formula": "GaAlO2", "space_group": "R-3m", "property": "orbital make-up of the electronic states", "method": {"name": "r²SCAN, with Löwdin's projections of the states", "program": "our DFT code", "known_error": "In our tests on 61 crystals, our DFT code and VASP agreed within 0.05 eV on a centre and 1 point on a share nine times in ten, but another choice of orbitals often changes a share by 10 to 60% of itself, and typically moves a centre by 0.1 eV, or by 0.3 for an early metal's d and 0.7 for a metal's p."}, "notes": ["Our DFT code projects the states on free atoms' orbitals, made orthogonal by Löwdin's method, and our own script averages over energy, so counts and shares are approximate.", "A shell's centre is the mean energy of the middle 80% of its filled states, over all its element's atoms, and its marks are the means around their 10% and 90% points. Its count includes its share of the bonds, so a formally empty shell has one too.", "What a shell has below the lowest energy that is counted, as in the 2s bands of N, O and F, is left out, so its count can be short.", "Energies are from the Fermi level, and states are counted down to −12 eV, or −17 for Ga 4s. A shell may have gaps between its marks, so its centre is a mean and needn't be a level. Weight in a distant band can pull a mark far out, and the centre too.", "Densities of states are of both spins, and are converged to about 5%, except beside narrow peaks and in dips. Those at the Fermi level are averaged over about 0.1 eV, so beside a steep edge they take in its tail.", "The rest of the states lies in shells that aren't named, such as most elements' outer s, or in no orbital, as between the atoms."], "caution": "The crystal's structure or ground state is in some doubt; see the notes after the results.", "structure": {"cell": {"a": 2.801, "c": 18.183}, "sites": [["Ga", "3a", 0, 0, 0], ["Al", "3b", 0, 0, 0.5], ["O", "6c", 0, 0, 0.1128]], "relaxed_in": "r²SCAN", "starting_structure": "a calculated one from the Alexandria database"}, "values": {"filled_shells": {"Ga 4s": {"electrons_per_atom": 0.8, "centre_eV": -7.18, "lower_mark_eV": -10.1, "upper_mark_eV": -2.9}, "Ga 4p": {"electrons_per_atom": 1.6, "centre_eV": -4.35, "lower_mark_eV": -8.9, "upper_mark_eV": -1.5}, "Al 3p": {"electrons_per_atom": 0.6, "centre_eV": -6.58, "lower_mark_eV": -8.4, "upper_mark_eV": -4.5}, "O 2p": {"electrons_per_atom": 5.1, "centre_eV": -5.61, "lower_mark_eV": -8.4, "upper_mark_eV": -3.3}}, "states_at_the_fermi_level_per_eV_per_atom": 0.01, "mean_states_per_eV_per_atom_in_ranges_from_the_fermi_level": {"−1.5 to 0 eV": 0.031, "−0.3 to 0 eV": 0.005, "0 to 0.3 eV": 0.035, "0 to 1.5 eV": 0.099}, "shares_at_the_fermi_level_percent": {"Ga 4s": 55, "O 2p": 17, "Ga 4p": 12, "Al 3p": 6, "the rest": 11}, "states_at_the_fermi_level_per_eV_per_atom_of_its_element": {"Ga 4s": 0.023, "Ga 4p": 0.005, "Al 3p": 0.002, "O 2p": 0.003}}, "ground_state": {"method": "r²SCAN", "program": "our DFT code", "energy_above_hull_meV_per_atom": 97, "magnetic_order": "none"}, "notes_on_the_results": {"notes": ["Within 1.5 eV of the Fermi level the density of states, per eV and atom and averaged over about 0.1 eV, is highest (0.16) at +0.60 eV. It stays above half of that from +0.33 to +1.43 eV. Within 1.5 eV of the Fermi level it is lowest (0.005) at −0.10 eV.", "The remaining notes are on the crystal's structure and ground state.", "The ground state's bands, in r²SCAN, touch or overlap only slightly, and that functional can close a real gap."]}, "run_times": {"this_property": ["Our DFT code, r²SCAN single point with density of states (4 atoms, 12×12×12 k-mesh, 27×27×27 k-mesh for the density of states): 7 s on 16 vCPUs (AMD EPYC)."]}}